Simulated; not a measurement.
{"formula": "Ca3Pb", "space_group": "Pm-3m", "property": "Seebeck coefficient against doping and temperature", "of": {"carriers": "holes"}, "method": {"name": "Boltzmann equation at a constant relaxation time, on r²SCAN's bands with spin–orbit coupling", "program": "The DFT code and BoltzTraP2 26.3.1", "known_error": "In our tests on six undoped semimetals at 300 K, it had the wrong sign in four, and missed the measured coefficients by 9 to 177 μV/K. In later tests with the DFT code on ScAs and WSi₂, whose bands overlap by over 1 eV, it had the right signs, and missed their small coefficients by up to 7 μV/K. Our only test on a doped crystal whose bands overlap by over 0.1 eV in r²SCAN was Cu₃SbSe₄, which is really a semiconductor, and there it missed measured coefficients by up to 340 μV/K."}, "notes": ["BoltzTraP2 interpolated the bands from 265 k-points that symmetry leaves distinct, and misses further points near the edges by about 1 meV.", "Each mass is that of one parabolic band with as many holes and the same conductivity or Seebeck coefficient. Those are of the holes alone, and count the undoped crystal's own among them.", "While one sign of carrier conducts, the coefficient depends on how the relaxation time changes with energy, and not on its length. The second set of values has scattering in proportion to the density of states, which in doped crystals missed measurements by more, nearly always falling short, and sometimes had the wrong sign. Among undoped semimetals it had the measured sign in CoSi, NbP, NbAs, TaAs and ScAs, but on r²SCAN's bands not in Fe₂VAl.", "Doping only moves the Fermi level in the static crystal's bands, which is crude at 10²¹ per cm³. Phonon drag and polarons are left out, and whether the crystal can be so doped or so heated isn't calculated."], "caution": "Some of these results are doubtful; see the notes after them.", "structure": {"cell": {"a": 5.04}, "sites": [["Ca", "3c", 0, 0.5, 0.5], ["Pb", "1a", 0, 0, 0]], "relaxed_in": "r²SCAN", "starting_structure": "a calculated one from the Materials Project"}, "values": {"net_doping_per_cm3": [1e+18, 1e+19, 1e+20, 1e+21], "seebeck_coefficient_microvolt_per_K": {"300 K": [-15, -14, -9, 61], "600 K": [-22, -22, -11, 66], "900 K": [-35, -34, -26, 46]}, "seebeck_coefficient_with_scattering_by_density_of_states_microvolt_per_K": {"300 K": [-37, -37, -39, -49], "600 K": [-64, -64, -68, -79], "900 K": [-71, -72, -75, -93]}, "conductivity_over_relaxation_time_1e18_per_ohm_m_s": {"300 K": [20, 20, 19, 27], "600 K": [23, 23, 22, 26], "900 K": [29, 29, 28, 28]}, "undoped_seebeck_coefficient_microvolt_per_K": {"300 K": -15, "600 K": -23, "900 K": -35}, "undoped_seebeck_coefficient_with_scattering_by_density_of_states_microvolt_per_K": {"300 K": -37, "600 K": -64, "900 K": -71}, "undoped_conductivity_over_relaxation_time_1e18_per_ohm_m_s": {"300 K": 20, "600 K": 23, "900 K": 29}, "undoped_carriers_of_each_sign_per_cm3": {"300 K": 1.4e+20, "600 K": 1.9e+20, "900 K": 2.9e+20}, "fermi_level_below_the_valence_band_top_eV": {"300 K": [0.15, 0.15, 0.17, 0.31], "600 K": [0.12, 0.13, 0.15, 0.26], "900 K": [0.08, 0.09, 0.1, 0.21]}, "conductivity_mass_in_electron_masses": {"300 K": [0.51, 0.52, 0.59, 1.1], "600 K": [0.72, 0.73, 0.8, 1.3], "900 K": [1.1, 1.1, 1.2, 1.6]}, "seebeck_mass_in_electron_masses": {"300 K": [0.59, 0.59, 0.65, 2.4], "600 K": [0.93, 0.94, 1.0, 2.2], "900 K": [1.5, 1.5, 1.6, 2.2]}, "highest_power_factor_over_relaxation_time_1e10_W_per_m_K2_s": {"300 K": 10, "600 K": 11, "900 K": 5.9}, "doping_at_that_power_factor_per_cm3": {"300 K": 1e+21, "600 K": 1e+21, "900 K": 1e+21}, "seebeck_coefficient_at_that_power_factor_microvolt_per_K": {"300 K": 61, "600 K": 66, "900 K": 46}, "overlap_of_these_bands_eV": 0.31}, "ground_state": {"method": "r²SCAN", "program": "dft", "energy_above_hull_meV_per_atom": 53, "magnetic_order": "none"}, "notes_on_the_results": {"notes": ["The undoped crystal's own electrons and holes change the coefficient by 10 μV/K or more up to 10²⁰ per cm³ at 300 K, up to 10²¹ at 600 K and up to 10²¹ at 900 K, and the second set's often at heavier doping and lower temperature too. Those values, of which some even have their sign reversed, hang on the overlap, and on giving electrons and holes the same relaxation time. r²SCAN can close a real gap. HSE06 gives these bands no gap.", "The bands have an overlap of 0.31 eV, against a gap or overlap of under 0.05 eV without spin–orbit coupling. A narrow gap or an overlap can change much with the method, and these results with it.", "Within 0.3 eV of their top, the valence bands have maxima at Γ (one valley, shared by 2 bands) and at a point near k = (0.43, 0.43, 0.43) (8 valleys, 0.29 eV lower). Here k is in the reciprocal axes of the conventional cell. Valleys with a barrier of under 15 meV between them count as one.", "If the real crystal has a gap, even HSE06 may leave it too narrow or closed, since the structure was relaxed without one, which can move the bonds that set it.", "The undoped values hang on the overlap, and the coefficient above all on the assumption that electrons and holes have the same relaxation time.", "The highest power factor is sought among the dopings of 10¹⁷ to 10²¹ per cm³ that give the coefficient the carriers' own sign, and leave the Fermi level within 0.5 eV of the overlap. At 300, 600 and 900 K it is still rising at one of those limits. At 300, 600 and 900 K its coefficient is under 100 μV/K in size, so the carriers' own conduction of heat would leave a poor thermoelectric.", "The remaining notes are on the crystal's structure and ground state.", "Only estimates put some other structures of this formula higher, so one may still be lower. They rest partly on a stored DFT result in the DFT code's r²SCAN+rVV10, shifted by a fit to the scale of the DFT code's r²SCAN, and partly on a structure that a learned potential relaxed, and DFT didn't.", "The ground state's bands, in r²SCAN, touch or overlap only slightly, and that functional can close a real gap.", "Spin–orbit coupling takes the ground state's density of states at the Fermi level from 0.07 to 0.02 per eV per atom."]}, "run_times": {"this_property": ["r²SCAN+SOC single point with band energies, 2 runs (4 atoms, 128 k-points): 9 s (bands at 28 k-points) and 16 s (bands at 67 k-points) on 4 vCPUs (AMD EPYC).", "r²SCAN+SOC single point with band energies, 2 runs (4 atoms, 128 k-points): 8 s (bands at 93 k-points) and 11 s (bands at 109 k-points) on 16 vCPUs.", "BoltzTraP2, band interpolation and Boltzmann transport (4 atoms, 7 bands, 265 irreducible k-points): 11 s on 4 vCPUs (Intel Xeon).", "BoltzTraP2, band interpolation and search for valleys (4 atoms, 7 bands, 265 irreducible k-points): 10 s on 4 vCPUs (Intel Xeon).", "Together these used 8.1 vCPU-minutes."]}}